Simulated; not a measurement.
{"formula": "La3SbI3", "space_group": "I4_132", "property": "Mössbauer parameters", "of": {"nucleus": "121Sb"}, "method": {"name": "r²SCAN+rVV10", "program": "dft", "known_error": "In our tests its isomer shifts missed 16 measured ones by 0.5 mm/s on average, and its quadrupole couplings missed 83 measured ones of various elements, three of them Sb's, by 10% in the median."}, "notes": ["The parameters are for atoms at rest. Velocities are for the γ ray of 37.13 keV. The coupling is eQVzz, for the ground level's tabulated quadrupole moment Q of −543 mb (Stone, IAEA, INDC(NDS)-0833, 2021).", "The isomer shift is against InSb, from the density at the nucleus by a straight line that is fitted to the measured shifts of 16 sites. In our tests that line put InSb itself at +0.47 mm/s, and not at zero. How well it ranks similar crystals hasn't been tested.", "Spin–orbit coupling is left out, which can move the gradients at and beside Sb and I. In our tests it moved some heavy elements' by next to nothing, and Bi's in Bi₂Se₃ by over half."], "structure": {"cell": {"a": 12.843}, "sites": [["La", "24g", 0.125, 0.1164, 0.3664], ["Sb", "8a", 0.125, 0.125, 0.125], ["I", "24h", 0.125, 0.3843, 0.8657]], "relaxed_in": "r²SCAN+rVV10", "starting_structure": "a measured one from the Crystallography Open Database"}, "values": {"sites": {"Sb": {"isomer_shift_mm_per_s": 1.27, "quadrupole_coupling_mm_per_s": -0.5, "Vzz_1e21_V_per_m2": 1.15, "asymmetry": 0, "Vzz_axis": "along ⟨111⟩"}}}, "ground_state": {"method": "r²SCAN+rVV10", "program": "dft", "energy_above_hull_meV_per_atom": 2, "magnetic_order": "none"}, "notes_on_the_results": {"notes": ["By Löwdin's projections, Sb's valence shell holds 1.46 s and 3.75 p electrons, of which the p orbital along the axis of Vzz holds 1.26 electrons, and the two across it 1.24 each on average. These counts move charge from anions to cations, so they compare only between sites with like neighbours, and to about 0.03 electron. In our tests an imbalance of under 0.2 electron followed the gradient poorly. In a few test crystals an s electron was worth about −19 mm/s of shift, and a p electron +1."]}, "run_times": {"this_property": ["r²SCAN+rVV10 single point with electric field gradients, 2 runs (28 atoms): 25 s (5×5×5 k-mesh) and 43 s (4×4×4 k-mesh) on 16 vCPUs.", "r²SCAN+rVV10 single point (28 atoms, 5×5×5 k-mesh): 97 s on 16 vCPUs (Intel Xeon).", "Together these used 44 vCPU-minutes."]}}